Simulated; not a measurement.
{"formula": "PbCrPa2O8", "space_group": "Cmmm", "property": "altermagnetism and spin splitting", "method": {"name": "r²SCAN", "program": "dft", "known_error": "Its classing of a given order agreed with a second analysis for all 137 antiferromagnets in our tests, so it is as sure as the calculated order and structure."}, "notes": ["These values belong to the calculated collinear order, which may well not be the real one, and another order would have others.", "The values leave out spin–orbit coupling.", "The remaining notes are on the crystal's structure and ground state.", "Few compounds of Pa have been made, so a missing competing phase is likelier than usual.", "r²SCAN can choose the wrong magnetic order, or give one to a crystal that really has none."], "caution": "The crystal's structure or ground state is in some doubt; see the notes after the results.", "values": {"is_altermagnet": false, "largest_spin_moment_within_a_sphere_μB": 2.26}, "structure": {"cell": {"a": 6.866, "b": 7.015, "c": 7.051}, "sites": [["Pb", "2a", 0, 0, 0], ["Cr", "2d", 0, 0, 0.5], ["Pa", "4l", 0, 0.5, 0.2596], ["O", "4i", 0, 0.3235, 0], ["O", "4j", 0, 0.2973, 0.5], ["O", "8o", 0.1913, 0, 0.2903]], "relaxed_in": "r²SCAN", "starting_structure": "a calculated one from the Alexandria database"}, "ground_state": {"method": "r²SCAN", "program": "dft", "energy_above_hull_meV_per_atom": 185, "magnetic_order": "antiferromagnetic"}, "notes_on_the_results": {"notes": ["In the calculated order, spins are opposed in half of the Cr–Cr pairs at 4.91 Å and in none at 6.87 Å. The real crystal's pattern can be another.", "It isn't an altermagnet, since a translation takes one spin's atoms to the other's, which makes the two spins' bands the same at every k-point. None of the orders that were searched is one.", "The remaining notes are on the crystal's structure and ground state.", "The ground state's band edges weren't searched for again with spin–orbit coupling, so its gap with that may be too wide.", "Without a U, the gap in r²SCAN of a compound with moments on an open d shell can be several times too narrow."]}}